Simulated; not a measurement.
{"formula": "BiIrS", "space_group": "P2_13", "property": "effective masses", "method": {"name": "r²SCAN without spin–orbit coupling or phonons, as the bare bands' conductivity masses, averaged over each edge's carriers at 300 K", "program": "The DFT code and BoltzTraP2 26.3.1", "known_error": "Without spin–orbit coupling, masses in compounds of Tl, Pb, Bi, Po or At can be far off, and in our tests on two lead chalcogenides were about four times the measured ones or more."}, "notes": ["The distance to the next band is the least at one k-point, among the states within 0.1 eV of the edge.", "Spin–orbit coupling on its heavy atoms can change the masses markedly.", "Coordinates of k are in the reciprocal axes of the conventional cell.", "The remaining notes are on the crystal's structure and ground state.", "Without spin–orbit coupling, the gap in r²SCAN of a compound of Pb, Bi or Po can be far wider than the real one, as it is in PbTe and Bi₂Te₃.", "With spin–orbit coupling a gap in r²SCAN is usually too narrow, so it needn't be nearer the real one than the gap without."], "structure": {"cell": {"a": 6.185}, "sites": [["Bi", "4a", 0.3713, 0.3713, 0.3713], ["Ir", "4a", 0.0217, 0.0217, 0.0217], ["S", "4a", 0.6176, 0.6176, 0.6176]], "relaxed_in": "r²SCAN", "starting_structure": "a calculated one from the Materials Project"}, "values": {"electron_mass_mₑ": 0.46, "electron_density_of_states_mass_mₑ": 1.8, "effective_density_of_conduction_states_at_300_K_per_cm3": 6e+19, "conduction_bottom_at": "near k = (0.45, 0.45, 0.45)", "distance_to_the_next_conduction_band_eV": 0.0, "hole_mass_mₑ": 0.48, "hole_density_of_states_mass_mₑ": 2.5, "effective_density_of_valence_states_at_300_K_per_cm3": 9.8e+19, "valence_top_at": "near k = (0.37, 0, 0.34)", "distance_to_the_next_valence_band_eV": 0.23}, "ground_state": {"method": "r²SCAN", "program": "dft", "energy_above_hull_meV_per_atom": 0, "magnetic_order": "none"}, "run_times": {"this_property": ["r²SCAN single point with band energies, 2 runs (12 atoms, 54 k-points): 7 s (bands at 2 k-points) and 15 s (bands at 22 k-points) on 4 vCPUs (AMD EPYC).", "r²SCAN single point with band energies, 5 runs (12 atoms, 54 k-points): from 19 s (bands at 139 k-points) to 40 s (bands at 320 k-points) on 16 vCPUs (AMD EPYC), summing to 2.4 min.", "BoltzTraP2, band interpolation and Boltzmann transport (12 atoms, 8 bands, 612 irreducible k-points): 16 s on 4 vCPUs (AMD EPYC).", "Together these used 41 vCPU-minutes."]}}